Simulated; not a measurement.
{"formula": "Ca2Cd2As3", "space_group": "C2/m", "property": "spin–orbit splittings at the band edges", "method": {"name": "r²SCAN with spin–orbit coupling", "program": "dft", "known_error": "In our tests on 11 semiconductors with no atom heavier than tellurium, r²SCAN's split-off energies were typically 5% under the measured ones (in Carrier and Wei, arXiv:cond-mat/0403409), while its gaps are usually too narrow, and its spin splittings have had only one test against measurement (Sakano et al., arXiv:1205.3005)."}, "notes": ["The bands, and so the gap, were made self-consistent with spin–orbit coupling, with no atom moved.", "The crystal has an inversion, which with time reversal keeps every level twofold, so no band's spins are split.", "Coordinates of k are in the reciprocal axes of the conventional cell."], "values": {"r²SCAN_gap_without_the_coupling_eV": 0.64, "r²SCAN_gap_with_the_coupling_eV": 0.63, "valence_top_at": "near k = (0.67, 0, 0.04)", "conduction_bottom_at": "near k = (0.21, 0, 0.19)", "valence_spin_splitting_meV": 0, "valence_spin_splitting_coefficient_α_eV_Å": 0, "conduction_spin_splitting_meV": 0, "conduction_spin_splitting_coefficient_α_eV_Å": 0}, "structure": {"cell": {"a": 15.975, "b": 4.372, "c": 11.996, "beta": 125.96}, "sites": [["Ca", "4i", 0.112, 0, 0.4593], ["Ca", "4i", 0.2324, 0, 0.8272], ["Cd", "4i", 0.0885, 0, 0.1587], ["Cd", "4i", 0.4501, 0, 0.1869], ["As", "4i", 0.1337, 0, 0.9766], ["As", "4i", 0.3396, 0, 0.6792], ["As", "4i", 0.4144, 0, 0.384]], "relaxed_in": "r²SCAN", "starting_structure": "a calculated one, made by putting other elements into a structure from the Materials Project or the Crystallography Open Database and relaxing it with the learned potential PET-OMat"}, "ground_state": {"method": "r²SCAN", "program": "dft", "energy_above_hull_meV_per_atom": 23, "magnetic_order": "none"}, "notes_on_the_results": {"notes": ["Without the coupling, neither edge is a threefold level that lies clear of the other bands, so no split-off energy is given.", "The remaining notes are on the crystal's structure and ground state.", "At its size, the gap in r²SCAN is typically 20 to 40% too narrow, by our tests, and can be under half the real one."]}, "run_times": {"this_property": ["r²SCAN+SOC single point with band energies (14 atoms, 48 k-points, with a search for the band edges over many further k-points): 14 s on 16 vCPUs (AMD EPYC)."]}}